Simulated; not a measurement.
{"formula": "CeOs4P12", "space_group": "Im-3", "property": "the elastic constants, and the bulk, shear and Young's moduli", "method": {"name": "small strains, starting from the crystal as relaxed in LAK", "program": "VASP 6.6.1", "run_in": "LAK", "as_run": ["VASP strained the relaxed crystal, in LAK."], "in_general": "The cell is strained slightly along each independent direction, its atoms are relaxed, and the elastic constants are read from the stresses, in the ground state's own method and magnetic order. The moduli are Hill's means for a dense polycrystal at 0 K. They say how a perfect crystal gives at first, and nothing of when it yields or breaks. Our DFT code, VASP or ABINIT gives the forces and stresses, and our own scripts fit the constants to them. Outside our DFT code they also relax the atoms, and they correct VASP's stress for its cutoff."}, "notes": ["VASP strained the relaxed crystal, in LAK."], "structure": {"cell": {"a": 8.123}, "sites": [["Ce", "2a", 0, 0, 0], ["Os", "8c", 0.25, 0.25, 0.25], ["P", "24g", 0, 0.1419, 0.3572]], "relaxed_in": "LAK", "starting_structure": "a calculated one from the Materials Project"}, "values": {"bulk_modulus_in_GPa": 178, "shear_modulus_in_GPa": 130, "Young's_modulus_in_GPa": 313}, "notes_on_the_results": {"notes": ["Elastic constants in GPa (atoms relaxed under strains of about 2%): C₁₁ = 348, C₁₂ = 93.5, C₄₄ = 131.", "A polycrystal, by Hill's mean: bulk modulus 178 GPa, shear modulus 130 GPa, Young's modulus 313 GPa, Poisson's ratio 0.21."]}, "run_times": {"this_calculation": ["The learned potential PET-OMat, finite-difference Hessian to precondition DFT's relaxation, 3 runs (34 atoms): 13 to 14 s each on 4 vCPUs (AMD EPYC), summing to 41 s.", "VASP, LAK relaxation in a fixed cell for the elastic constants, 3 runs (34 atoms, 7×7×7 k-mesh, spin-polarised): from 25 min (2 steps) to 3.5 h (4 steps) on 32 vCPUs, summing to 6.1 h.", "Together these used 196 vCPU-hours."]}}